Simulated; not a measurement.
{"formula": "YScMn2Ge2C", "space_group": "Cm", "property": "magnetic ground state among collinear orders", "method": {"name": "r²SCAN", "program": "dft", "known_error": "On metals of V to Ni other than oxides and halides in our tests, it told rightly whether a magnet has a net moment or is an antiferromagnet in 82 of 96, made strong magnets' net moments 14% too large on average, and gave moments to 13 of 22 that have no magnetic order. Its competing phases and elements may have used any of our builds. Put on one zero, their energies agreed within 0.13 meV per atom in nine of ten, but about one magnetic run in fifty ended in another state."}, "notes": ["The moments are spins alone, and a site's is that within a sphere whose radius is about 0.4 of its atom's shortest bond.", "A label such as Mn1 counts that element's sites, in the structure's order.", "The polarisation is averaged over about 0.1 eV.", "Moments that are too large can reverse the polarisation's sign, as they do in iron.", "In our tests r²SCAN made most magnetic metals' net moments too large, a few by over half. A weak moment can be several times too large, and even a large one may not be real."], "caution": "Some of these results are doubtful; see the notes after them.", "values": {"magnetic_order": "ferrimagnetic", "kind_of_order_is_decided_in_this_method": true, "net_moment_μB_per_formula_unit": 0.07, "magnetisation_T": 0.007, "site_moments_μB": {"Mn1": 2.61, "Mn2": -2.55, "Ge1": 0.03, "Ge2": -0.03}, "spin_polarisation_at_fermi_level_percent": 6, "list_of_orders": [{"order": "the ground state's order (spins opposed in all of the Mn1–Mn2 pairs at 2.72 Å, all at 3.77 Å and all at 5.59 Å)", "energy_meV_per_magnetic_atom": -228}, {"order": "spins opposed in half of the Mn1–Mn2 pairs at 2.72 Å, all at 3.77 Å and half at 5.59 Å", "energy_meV_per_magnetic_atom": -107}, {"order": "spins opposed in all of the Mn1–Mn2 pairs at 2.72 Å, none at 3.77 Å and none at 5.59 Å", "energy_meV_per_magnetic_atom": -73}, {"order": "spins opposed in none of the Mn1–Mn2 pairs at 2.72 Å, none at 3.77 Å and all at 5.59 Å", "energy_meV_per_magnetic_atom": -62}, {"order": "parallel spins", "energy_meV_per_magnetic_atom": 0}]}, "structure": {"cell": {"a": 10.805, "b": 3.771, "c": 6.937, "beta": 126.14}, "sites": [["Y", "2a", 0, 0, 0], ["Sc", "2a", 0.1273, 0, 0.5612], ["Mn", "2a", 0.3659, 0, 0.2062], ["Mn", "2a", 0.7651, 0, 0.366], ["Ge", "2a", 0.4193, 0, 0.6119], ["Ge", "2a", 0.7067, 0, 0.9458], ["C", "2a", 0.5689, 0, 0.2979]], "relaxed_in": "r²SCAN", "starting_structure": "a calculated one from the Open Quantum Materials Database"}, "ground_state": {"method": "r²SCAN", "program": "dft", "energy_above_hull_meV_per_atom": 31}, "notes_on_the_results": {"notes": ["By their coarse meshes of k-points, the list's energies can be several meV off.", "Spins are opposed in all of the Mn1–Mn2 pairs at 2.72 Å and in all at 3.77 Å.", "This is the lowest state found from 25 collinear starts. The list's distances and energies, per Mn, are from rougher runs with fewer k-points, on one structure close to the final one. With the two compared states relaxed and with the full k-points, this state lies 182 meV per Mn below parallel spins. The list leaves out further states, from −59 up."]}}